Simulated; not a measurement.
{"formula": "Al2O3", "crystal": "Al2O3", "space_group": "R-3c", "property": "how much a point defect lowers the lattice thermal conductivity", "of": {"defect": "Li on Al's site", "site": "12c (0, 0, 0.1482)", "charge": -2, "unpaired_electrons": 0, "guest's_distance_from_that_site_in_r²SCAN_Å": 0.14, "masses_amu": {"Li": 6.9, "Al": 27.0}, "1e20_per_cm3_as_percent_of_the_atoms": 0.085}, "series": ["Defects on Al's site in Al2O3, at a charge of −2, as scatterers of heat", "Li on Al's site in Al2O3, at each charge, as a scatterer of heat", "Li on Al's site in different crystals, at a charge of −2, as a scatterer of heat"], "method": {"programs": "VASP 6.6.1 for the forces, phono3py 4.13 for three-phonon scattering and the Boltzmann equation, FourPhonon 1.3 for four-phonon scattering, and our own scripts for the sum over the three lowest branches, isotope scattering (by Tamura's formula), relaxations, force constants and T-matrix", "steps": ["The defect's spin and starting structure were taken from a separate search of ours in VASP, among several structures. By that search's energies in r²SCAN, set against HSE06's band edges, this is its stable charge for Fermi levels from 2.43 to 8.11 eV above the valence-band top, in a gap of 8.11 eV.", "It was relaxed in r²SCAN in supercells of 80 and 160 sites, and from r²SCAN's structure in HSE06 and in PBEsol in 80, each at that method's own lattice constants, in a uniform background charge. Its distances and stretching constants are given for the large supercell in r²SCAN, and for the small one in the other two.", "In each of those, force constants were calculated for the guest and its first neighbours, and for any far-moved or spin-bearing atoms and their neighbours, by moves of ±0.02 Å, with symmetry used for equivalent atoms. In r²SCAN's small supercell that was done for the nearest 11 atoms, out to about the second neighbours, and every method takes the outer ones' part from there. HSE06 and PBEsol take the change from the small supercell to the large one from r²SCAN. Further out, to about 8 Å, the change in the force constants comes from the defect's strain and the pure crystal's third-order constants.", "Each phonon's rate of scattering is the T-matrix's, which holds to all orders for one defect in an endless crystal (after Mingo and others, 2010). It's averaged over the defect's orientations, multiplied by the concentration, and added to the phonon's other rates. A rate that is given for a frequency is a weighted mean over the phonons within about 12% of it, each scaled to it as the fourth power (or within about 20% and as the square, for the pure crystal's). So near a sharp resonance it can be far from the rate at that very frequency. Mass and bonds interfere, so their separate parts don't add up to the whole. A resonance here is a frequency at which one scattering channel's phase shift rises through an odd multiple of π/2, where that channel scatters as strongly as it can. It may be sharp or very broad, and is counted only if the shift goes on by at least 0.1π before it falls back. The shifts are found with the crystal's spectrum smoothed over about 0.2% of its highest frequency, so a resonance that needs a sharper feature of that spectrum, such as a flat band's edge, isn't counted. In 200 tests on coarser grids of frequencies and wavevectors, 96% gave the same result within 3%. In the others the lowest resonance moved by up to 60%, or was found on only one grid.", "The pure crystal was relaxed in each method, at 0 K and with no thermal expansion. HSE06's was relaxed in r²SCAN with the hybrid's change in the forces and stress added, as found in a supercell of 80 atoms.", "Its harmonic force constants come from moving each atom by ±0.02 Å, in r²SCAN in a supercell of 160 atoms. HSE06's and PBEsol's are those, plus the method's own difference from r²SCAN in 80 atoms. Each supercell has one k-point, away from Γ, and a cutoff of 420 eV. The dipoles' long-range part has VASP's Born charges in PBEsol, and the electronic permittivity in r²SCAN from our DFT code. It's multiplied by 1.01 in HSE06 and 0.92 in PBEsol, as fitted to their distant force constants.", "Its third- and fourth-order constants were fitted to the forces in small, randomly shaken supercells, in r²SCAN and in PBEsol. HSE06 has no fit of its own. It takes r²SCAN's, with the third order multiplied by 0.99, the ratio of the two methods' cubic forces in one shaken supercell.", "The conductivity is the lattice's alone, with three-phonon, four-phonon and natural isotope scattering, and is a mean over directions unless one is named. Relaxation times were summed over a mesh of 2,535 wavevectors, except in the three lowest branches, which our own script summed over 6,000 distinct ones that crowd towards Γ. There the three- and four-phonon rates are interpolated, with the three-phonon ones near Γ calculated on meshes two and four times as fine. For longer waves than were calculated, both are taken to fall as the square of the frequency. What the full solution of the Boltzmann equation adds to the relaxation times' result was taken from a mesh of 441 wavevectors, and the tunnelling between branches was added."], "known_error": "This method missed our pass mark against measurements at 300 K. For 11 impurities that give few free carriers, r²SCAN's added thermal resistivity is typically off by a factor of 1.6, either way, where the mark was 1.5. The worst three are off by 2.5 to 3, and the conductivity itself typically by 22%. Of 21 pairs of their samples that differ clearly, 15 are in the right order. A twelfth impurity gave no result. No oxide is in that check. It's much worse for dopants that give free carriers. For five in Si, 3C-SiC and GaN, the measured added resistivity is typically four times r²SCAN's, and can be far more, probably because the carriers' own scattering is left out. So these values aren't those of a crystal with that many free carriers. The change in the force constants is cut off beyond the nearest atoms, in every method alike. Against r²SCAN's own forces for a frozen sound wave, on ten dopants, that put the bonds' part of the scattering off by about 10% in the middle of the acoustic band, and by a typical factor of 1.5 (2.7 at worst) at the lowest frequencies tested, either way. Against published calculations of 12 defects, r²SCAN's added resistivity is within 40% for nine. For three shallow dopants it's about two to four times smaller than theirs, which we haven't explained."}, "results": {"r²SCAN": {"mean_conductivity_at_300_K_without_free_carriers_W_per_m_K": {"pure": 38.8, "1e17 per cm³": 38.8, "1e18 per cm³": 38.8, "1e19 per cm³": 38.3, "1e20 per cm³": 34.7, "1e21 per cm³": 23.5}, "defects_per_cm3_that_lower_it_by": {"a tenth": 9.2e+19, "half": "over 1e21"}, "with_1e20_defects_per_cm3": {"fall_at_300_K_percent": 11, "added_thermal_resistivity_at_300_K_m_K_per_kW": 3.1, "conductivity_at_300_K_with_part_of_the_scattering_W_per_m_K": {"the change of mass alone": 37.7, "the change of the bonds alone": 32.5}, "other_conductivities_W_per_m_K": {"across c, at 300 K": {"pure": 38.9, "with_defects": 34.7}, "along c, at 300 K": {"pure": 38.7, "with_defects": 34.6}, "at 200 K": {"pure": 76.0, "with_defects": 63.8}, "at 400 K": {"pure": 26.5, "with_defects": 24.5}, "at 600 K": {"pure": 16.7, "with_defects": 15.9}, "with boundaries that limit free paths to 20 nm, at 300 K": {"pure": 13.3, "with_defects": 11.8}, "with boundaries that limit free paths to 100 nm, at 300 K": {"pure": 22.5, "with_defects": 19.6}, "with boundaries that limit free paths to 1000 nm, at 300 K": {"pure": 32.2, "with_defects": 28.3}}, "below_which_half_of_the_heat_is_carried_by_relaxation_times_at_300_K": {"frequency_THz": {"pure": 5.1}, "free_path_nm": {"pure": 53}}, "mean_scattering_rates_of_phonons_at_300_K_per_ns": {"2 THz": {"by_the_defects": 0.29, "by_their_mass_alone": 0.037, "by_their_bonds_alone": 0.27, "in_the_pure_crystal": 33}, "3 THz": {"by_the_defects": 1.3, "by_their_mass_alone": 0.19, "by_their_bonds_alone": 1.4, "in_the_pure_crystal": 75}, "4 THz": {"by_the_defects": 3.7, "by_their_mass_alone": 0.59, "by_their_bonds_alone": 6.0, "in_the_pure_crystal": 130}, "6 THz": {"by_the_defects": 24, "by_their_mass_alone": 3.3, "by_their_bonds_alone": 100, "in_the_pure_crystal": 260}, "8 THz": {"by_the_defects": 67, "by_their_mass_alone": 14, "by_their_bonds_alone": 110, "in_the_pure_crystal": 360}, "12 THz": {"by_the_defects": 140, "by_their_mass_alone": 22, "by_their_bonds_alone": 150, "in_the_pure_crystal": 350}}}, "lowest_resonance": {"frequency_THz": 8.9}, "the_guest's_neighbours": [{"to": "3 O", "distance_Å": 1.92, "stretching_constant_eV_per_Å2": 2.2}, {"to": "3 O", "distance_Å": 2.17, "stretching_constant_eV_per_Å2": -0.6}], "Al's_neighbours_in_the_pure_crystal": [{"to": "3 O", "distance_Å": 1.85, "stretching_constant_eV_per_Å2": 6.7}, {"to": "3 O", "distance_Å": 1.97, "stretching_constant_eV_per_Å2": 1.5}], "principal_stiffnesses_against_moving_that_atom_alone_eV_per_Å2": {"Li": [4.5, 6.9, 6.9], "Al in the pure crystal": [20.3, 23.0, 23.0]}}, "HSE06": {"mean_conductivity_at_300_K_without_free_carriers_W_per_m_K": {"pure": 36.7, "1e17 per cm³": 36.7, "1e18 per cm³": 36.6, "1e19 per cm³": 36.2, "1e20 per cm³": 32.9, "1e21 per cm³": 22.4}, "defects_per_cm3_that_lower_it_by": {"a tenth": 9.6e+19, "half": "over 1e21"}, "with_1e20_defects_per_cm3": {"fall_at_300_K_percent": 10, "added_thermal_resistivity_at_300_K_m_K_per_kW": 3.1, "conductivity_at_300_K_with_part_of_the_scattering_W_per_m_K": {"the change of mass alone": 35.6, "the change of the bonds alone": 30.8}, "other_conductivities_W_per_m_K": {"across c, at 300 K": {"pure": 36.7, "with_defects": 32.9}, "along c, at 300 K": {"pure": 36.6, "with_defects": 32.9}, "at 200 K": {"pure": 71.3, "with_defects": 60.1}, "at 400 K": {"pure": 25.2, "with_defects": 23.3}, "at 600 K": {"pure": 15.9, "with_defects": 15.2}, "with boundaries that limit free paths to 20 nm, at 300 K": {"pure": 12.9, "with_defects": 11.5}, "with boundaries that limit free paths to 100 nm, at 300 K": {"pure": 21.5, "with_defects": 18.8}, "with boundaries that limit free paths to 1000 nm, at 300 K": {"pure": 30.5, "with_defects": 26.9}}, "below_which_half_of_the_heat_is_carried_by_relaxation_times_at_300_K": {"frequency_THz": {"pure": 5.1}, "free_path_nm": {"pure": 51}}, "mean_scattering_rates_of_phonons_at_300_K_per_ns": {"2 THz": {"by_the_defects": 0.32, "by_their_mass_alone": 0.038, "by_their_bonds_alone": 0.31, "in_the_pure_crystal": 35}, "3 THz": {"by_the_defects": 1.4, "by_their_mass_alone": 0.19, "by_their_bonds_alone": 1.6, "in_the_pure_crystal": 80}, "4 THz": {"by_the_defects": 4.0, "by_their_mass_alone": 0.62, "by_their_bonds_alone": 7.7, "in_the_pure_crystal": 140}, "6 THz": {"by_the_defects": 26, "by_their_mass_alone": 3.4, "by_their_bonds_alone": 110, "in_the_pure_crystal": 280}, "8 THz": {"by_the_defects": 73, "by_their_mass_alone": 15, "by_their_bonds_alone": 110, "in_the_pure_crystal": 380}, "12 THz": {"by_the_defects": 140, "by_their_mass_alone": 23, "by_their_bonds_alone": 150, "in_the_pure_crystal": 380}}}, "lowest_resonance": {"frequency_THz": 8.8}, "the_guest's_neighbours": [{"to": "3 O", "distance_Å": 1.91, "stretching_constant_eV_per_Å2": 2.1}, {"to": "3 O", "distance_Å": 2.17, "stretching_constant_eV_per_Å2": -0.7}], "Al's_neighbours_in_the_pure_crystal": [{"to": "3 O", "distance_Å": 1.85, "stretching_constant_eV_per_Å2": 6.4}, {"to": "3 O", "distance_Å": 1.97, "stretching_constant_eV_per_Å2": 1.4}], "principal_stiffnesses_against_moving_that_atom_alone_eV_per_Å2": {"Li": [4.1, 6.7, 6.7], "Al in the pure crystal": [19.9, 22.7, 22.7]}}, "PBEsol": {"mean_conductivity_at_300_K_without_free_carriers_W_per_m_K": {"pure": 35.9, "1e17 per cm³": 35.9, "1e18 per cm³": 35.9, "1e19 per cm³": 35.4, "1e20 per cm³": 32.2, "1e21 per cm³": 21.7}, "defects_per_cm3_that_lower_it_by": {"a tenth": 9.5e+19, "half": "over 1e21"}, "with_1e20_defects_per_cm3": {"fall_at_300_K_percent": 10, "added_thermal_resistivity_at_300_K_m_K_per_kW": 3.2, "conductivity_at_300_K_with_part_of_the_scattering_W_per_m_K": {"the change of mass alone": 34.9, "the change of the bonds alone": 30.2}, "other_conductivities_W_per_m_K": {"across c, at 300 K": {"pure": 36.1, "with_defects": 32.3}, "along c, at 300 K": {"pure": 35.5, "with_defects": 31.8}, "at 200 K": {"pure": 69.5, "with_defects": 58.5}, "at 400 K": {"pure": 24.7, "with_defects": 22.8}, "at 600 K": {"pure": 15.6, "with_defects": 14.9}, "with boundaries that limit free paths to 20 nm, at 300 K": {"pure": 12.7, "with_defects": 11.3}, "with boundaries that limit free paths to 100 nm, at 300 K": {"pure": 21.2, "with_defects": 18.5}, "with boundaries that limit free paths to 1000 nm, at 300 K": {"pure": 29.9, "with_defects": 26.4}}, "below_which_half_of_the_heat_is_carried_by_relaxation_times_at_300_K": {"frequency_THz": {"pure": 5.0}, "free_path_nm": {"pure": 49}}, "mean_scattering_rates_of_phonons_at_300_K_per_ns": {"2 THz": {"by_the_defects": 0.33, "by_their_mass_alone": 0.042, "by_their_bonds_alone": 0.31, "in_the_pure_crystal": 36}, "3 THz": {"by_the_defects": 1.5, "by_their_mass_alone": 0.21, "by_their_bonds_alone": 1.7, "in_the_pure_crystal": 81}, "4 THz": {"by_the_defects": 4.4, "by_their_mass_alone": 0.67, "by_their_bonds_alone": 7.9, "in_the_pure_crystal": 140}, "6 THz": {"by_the_defects": 30, "by_their_mass_alone": 3.9, "by_their_bonds_alone": 110, "in_the_pure_crystal": 280}, "8 THz": {"by_the_defects": 75, "by_their_mass_alone": 17, "by_their_bonds_alone": 110, "in_the_pure_crystal": 360}, "12 THz": {"by_the_defects": 140, "by_their_mass_alone": 25, "by_their_bonds_alone": 150, "in_the_pure_crystal": 380}}}, "lowest_resonance": {"frequency_THz": 8.5}, "the_guest's_neighbours": [{"to": "3 O", "distance_Å": 1.91, "stretching_constant_eV_per_Å2": 2.1}, {"to": "3 O", "distance_Å": 2.17, "stretching_constant_eV_per_Å2": -0.6}], "Al's_neighbours_in_the_pure_crystal": [{"to": "3 O", "distance_Å": 1.86, "stretching_constant_eV_per_Å2": 6.4}, {"to": "3 O", "distance_Å": 1.97, "stretching_constant_eV_per_Å2": 1.6}], "principal_stiffnesses_against_moving_that_atom_alone_eV_per_Å2": {"Li": [4.1, 6.5, 6.5], "Al in the pure crystal": [19.0, 21.7, 21.7]}}}, "agreement": "At 300 K, 1e20 of these defects per cm³ lower the mean conductivity by 11% in r²SCAN, 10% in HSE06 and 10% in PBEsol. So the methods agree closely on the added resistivity, whose largest value is 1.06 times the smallest. Beside that of the Al that it replaces, the guest's mean stiffness is 72% lower in r²SCAN, 73% lower in HSE06 and 73% lower in PBEsol. In every method the change of the bonds alone scatters more than that of mass. The lowest resonance is at 8.9 THz in r²SCAN, 8.8 THz in HSE06 and 8.5 THz in PBEsol.", "structure": {"host": {"cell_in_Å": {"r²SCAN": {"a": 4.754, "c": 12.98}, "HSE06": {"a": 4.751, "c": 12.973}, "PBEsol": {"a": 4.773, "c": 13.008}}, "sites_in_r²SCAN": [["Al", "12c", 0.0, 0.0, 0.1482], ["O", "18e", 0.3063, 0.0, 0.25]], "starting_structure": "a measured one from the Crystallography Open Database"}, "the_guest's_place_in_r²SCAN_as_fractions_of_the_cell": [0.0, 0.0, 0.137], "nearby_atoms_in_r²SCAN_in_Å_from_the_guest_with_x_along_a_and_y_in_the_plane_of_a_and_b": [["Li", 0.0, 0.0, 0.0], ["O", 1.0, 1.46, -0.74], ["O", -1.76, 0.14, -0.74], ["O", 0.76, -1.6, -0.74], ["O", 1.52, 0.0, 1.54], ["O", -0.76, 1.32, 1.55], ["O", -0.76, -1.32, 1.55], ["Al", 0.0, 0.0, 2.64], ["Al", 0.0, -2.64, 0.61], ["Al", -2.29, 1.32, 0.61], ["Al", 2.29, 1.32, 0.61], ["Al", -2.37, -1.35, -1.52], ["Al", 0.01, 2.72, -1.52], ["Al", 2.35, -1.37, -1.52]]}, "notes": {"on all the methods": ["These values are for this defect alone, spread at random, with no clusters or precipitates. The higher concentrations may be far more than the crystal can dissolve.", "A charged defect comes with free carriers or with other defects that balance its charge, and their own scattering is left out, as is any heat that carriers conduct. For a shallow dopant, the free carriers can scatter more than the dopant does.", "The charge's pull on the ions is included only within the supercell. In 16 tests in r²SCAN, carrying it on to 11 Å by Coulomb's law typically raised the added resistivity by about 10% (from −4 to +21%), so it's probably a little low here, unless other charges screen that pull. The rates at the lowest frequencies typically rose by half, and at most nearly threefold, while some others fell. In 56 more tests it moved the lowest resonance by over 10% in about a tenth, and at most by a factor of two.", "Spin–orbit coupling is left out.", "In r²SCAN, the added resistivity at 1e20 per cm³ changes by 0.28% without the finest mesh of wavevectors, by relaxation times, and by 15% if the second neighbours' own force constants come from the strain alone.", "One of the pure crystal's shear moduli can be found from its long waves in two ways, which elasticity requires to agree. As speeds of sound, they differ by 7% in r²SCAN, probably from errors in the supercell's most distant force constants. ", "The pure crystal's own force constants and scattering rates were calculated once beforehand, in 304 core-hours, which the runs below leave out.", "VASP prints its BRMIX warning once in a charged cell's first, rough run, since that starts from neutral atoms' density. That one is harmless."]}, "run_times": ["r²SCAN relaxation in VASP, 2 runs (80 to 160 atoms): 339 to 433 s each on 16 vCPUs (Intel Xeon).", "r²SCAN force constants in VASP, 3 runs (80 to 160 atoms): 778 to 1,433 s each on 16 vCPUs (Intel Xeon).", "the change in the force constants, and the supercell's stability, 4 runs: 2 s each on 4 vCPUs (AMD EPYC).", "the T-matrix, and the Boltzmann equation in phono3py, 3 runs: 168 to 225 s each on 16 vCPUs (AMD EPYC, Intel Xeon).", "the scattering's phase shifts, for any resonances, 3 runs: 71 to 75 s each on 16 vCPUs (AMD EPYC).", "HSE06 relaxation in VASP (80 atoms): 579 s on 16 vCPUs (AMD EPYC).", "HSE06 force constants in VASP (80 atoms): 3,407 s on 16 vCPUs (Intel Xeon).", "PBEsol relaxation in VASP (80 atoms): 118 s on 16 vCPUs (Intel Xeon).", "PBEsol force constants in VASP (80 atoms): 411 s on 16 vCPUs (AMD EPYC)."]}